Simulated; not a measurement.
{"series": "Responses to fields and strains: AlN with 6 X on cation sites and 2 cation vacancies, in a cell of 48 formula units, stress-free", "what_changes": "the element X", "about": "These values are gathered from the members' own records, and the series may have further members that aren't given here. A pair of members is compared in the methods that have both. The methods disagree on it if two put it in opposite orders, each by more than any stated margin, and it's otherwise too close to tell if one is within that margin. Signs are counted likewise. A percentage is null where the mean size is within the margin. Agreement between methods doesn't show that they're right.", "quantities": [{"quantity": "the wurtzite phase's static permittivity along c", "methods_and_checks": ["DFT, for one domain at 0 K, from structures that the learned potential PET-MAD proposed. Each functional has its own relaxations. Against measurements, the static permittivity of stress-free cells in r²SCAN+rVV10 had errors of −35 to +15% (9 values) in AlN and its alloys."], "members": [{"member": "Hf", "r²SCAN+rVV10": 12.9, "r²SCAN": 12.77, "PBEsol": 14.0, "LDA": 13.86, "HSE06": 12.88}, {"member": "Zr", "r²SCAN+rVV10": 13.25, "r²SCAN": 13.15, "PBEsol": 14.37, "LDA": 14.13, "HSE06": 13.16}, {"member": "Si", "r²SCAN+rVV10": 9.47, "r²SCAN": 9.48, "PBEsol": 10.18, "LDA": 9.93, "HSE06": 9.46}, {"member": "Ge", "r²SCAN+rVV10": 9.67, "r²SCAN": 9.68, "PBEsol": 10.42, "LDA": 10.16, "HSE06": 9.65}], "agreement": {"margin": 0.05, "all methods": {"on_each_member's_sign": {"agree": 4, "disagree": 0}, "on_each_pair's_order": {"agree": 6, "disagree": 0}}, "r²SCAN against r²SCAN+rVV10": {"on_each_member's_sign": {"agree": 4, "disagree": 0}, "on_each_pair's_order": {"agree": 6, "disagree": 0}, "mean_difference": -0.0525, "mean_absolute_difference_as_percent_of_the_mean_size": 0.6, "mean_absolute_difference_in_changes_between_members_as_percent_of_their_mean_size": 3.6}, "PBEsol against r²SCAN+rVV10": {"on_each_member's_sign": {"agree": 4, "disagree": 0}, "on_each_pair's_order": {"agree": 6, "disagree": 0}, "mean_difference": 0.92, "mean_absolute_difference_as_percent_of_the_mean_size": 8.1, "mean_absolute_difference_in_changes_between_members_as_percent_of_their_mean_size": 10.8}, "LDA against r²SCAN+rVV10": {"on_each_member's_sign": {"agree": 4, "disagree": 0}, "on_each_pair's_order": {"agree": 6, "disagree": 0}, "mean_difference": 0.697, "mean_absolute_difference_as_percent_of_the_mean_size": 6.2, "mean_absolute_difference_in_changes_between_members_as_percent_of_their_mean_size": 13.0}, "HSE06 against r²SCAN+rVV10": {"on_each_member's_sign": {"agree": 4, "disagree": 0}, "on_each_pair's_order": {"agree": 6, "disagree": 0}, "mean_difference": -0.035, "mean_absolute_difference_as_percent_of_the_mean_size": 0.3, "mean_absolute_difference_in_changes_between_members_as_percent_of_their_mean_size": 1.6}}}, {"quantity": "the wurtzite phase's e33, in C/m²", "methods_and_checks": ["DFT, for one domain at 0 K, from structures that the learned potential PET-MAD proposed. Each functional has its own relaxations. Against measurements, the constants e of stress-free cells in r²SCAN+rVV10 had errors of −13 to +24% (14 values) in AlN and its alloys."], "members": [{"member": "Hf", "r²SCAN+rVV10": 2.42, "r²SCAN": 2.3, "PBEsol": 2.58, "LDA": 2.69, "HSE06": 2.45}, {"member": "Zr", "r²SCAN+rVV10": 2.32, "r²SCAN": 2.24, "PBEsol": 2.48, "LDA": 2.54, "HSE06": 2.36}, {"member": "Si", "r²SCAN+rVV10": 1.5, "r²SCAN": 1.45, "PBEsol": 1.6, "LDA": 1.66, "HSE06": 1.52}, {"member": "Ge", "r²SCAN+rVV10": 1.46, "r²SCAN": 1.41, "PBEsol": 1.54, "LDA": 1.61, "HSE06": 1.48}], "agreement": {"margin": 0.015, "all methods": {"on_each_member's_sign": {"agree": 4, "disagree": 0}, "on_each_pair's_order": {"agree": 6, "disagree": 0}}, "r²SCAN against r²SCAN+rVV10": {"on_each_member's_sign": {"agree": 4, "disagree": 0}, "on_each_pair's_order": {"agree": 6, "disagree": 0}, "mean_difference": -0.075, "mean_absolute_difference_as_percent_of_the_mean_size": 3.9, "mean_absolute_difference_in_changes_between_members_as_percent_of_their_mean_size": 6.5}, "PBEsol against r²SCAN+rVV10": {"on_each_member's_sign": {"agree": 4, "disagree": 0}, "on_each_pair's_order": {"agree": 6, "disagree": 0}, "mean_difference": 0.125, "mean_absolute_difference_as_percent_of_the_mean_size": 6.5, "mean_absolute_difference_in_changes_between_members_as_percent_of_their_mean_size": 8.1}, "LDA against r²SCAN+rVV10": {"on_each_member's_sign": {"agree": 4, "disagree": 0}, "on_each_pair's_order": {"agree": 6, "disagree": 0}, "mean_difference": 0.2, "mean_absolute_difference_as_percent_of_the_mean_size": 10.4, "mean_absolute_difference_in_changes_between_members_as_percent_of_their_mean_size": 11.4}, "HSE06 against r²SCAN+rVV10": {"on_each_member's_sign": {"agree": 4, "disagree": 0}, "on_each_pair's_order": {"agree": 6, "disagree": 0}, "mean_difference": 0.0275, "mean_absolute_difference_as_percent_of_the_mean_size": 1.4, "mean_absolute_difference_in_changes_between_members_as_percent_of_their_mean_size": 1.9}}}, {"quantity": "the wurtzite phase's d33 with its plane clamped, in pm/V", "methods_and_checks": ["DFT, for one domain at 0 K, from structures that the learned potential PET-MAD proposed. Each functional has its own relaxations. Against measurements, the constants d of stress-free cells in r²SCAN+rVV10 had errors of −22 to +28% (9 values) in AlN and its alloys."], "members": [{"member": "Hf", "r²SCAN+rVV10": 9.2, "r²SCAN": 8.69, "PBEsol": 10.97, "LDA": 10.93, "HSE06": 9.52}, {"member": "Zr", "r²SCAN+rVV10": 8.58, "r²SCAN": 8.31, "PBEsol": 10.21, "LDA": 9.88, "HSE06": 8.97}, {"member": "Si", "r²SCAN+rVV10": 4.14, "r²SCAN": 3.99, "PBEsol": 4.81, "LDA": 4.81, "HSE06": 4.24}, {"member": "Ge", "r²SCAN+rVV10": 4.1, "r²SCAN": 3.96, "PBEsol": 4.73, "LDA": 4.72, "HSE06": 4.21}], "agreement": {"margin": 0.05, "all methods": {"on_each_member's_sign": {"agree": 4, "disagree": 0}, "on_each_pair's_order": {"agree": 5, "disagree": 0, "too_close_to_tell": 1}}, "r²SCAN against r²SCAN+rVV10": {"on_each_member's_sign": {"agree": 4, "disagree": 0}, "on_each_pair's_order": {"agree": 5, "disagree": 0, "too_close_to_tell": 1}, "mean_difference": -0.267, "mean_absolute_difference_as_percent_of_the_mean_size": 4.1, "mean_absolute_difference_in_changes_between_members_as_percent_of_their_mean_size": 6.2}, "PBEsol against r²SCAN+rVV10": {"on_each_member's_sign": {"agree": 4, "disagree": 0}, "on_each_pair's_order": {"agree": 5, "disagree": 0, "too_close_to_tell": 1}, "mean_difference": 1.18, "mean_absolute_difference_as_percent_of_the_mean_size": 18.1, "mean_absolute_difference_in_changes_between_members_as_percent_of_their_mean_size": 22.2}, "LDA against r²SCAN+rVV10": {"on_each_member's_sign": {"agree": 4, "disagree": 0}, "on_each_pair's_order": {"agree": 5, "disagree": 0, "too_close_to_tell": 1}, "mean_difference": 1.08, "mean_absolute_difference_as_percent_of_the_mean_size": 16.6, "mean_absolute_difference_in_changes_between_members_as_percent_of_their_mean_size": 20.1}, "HSE06 against r²SCAN+rVV10": {"on_each_member's_sign": {"agree": 4, "disagree": 0}, "on_each_pair's_order": {"agree": 5, "disagree": 0, "too_close_to_tell": 1}, "mean_difference": 0.23, "mean_absolute_difference_as_percent_of_the_mean_size": 3.5, "mean_absolute_difference_in_changes_between_members_as_percent_of_their_mean_size": 5.5}}}, {"quantity": "the wurtzite phase's thickness coupling kt², in %", "methods_and_checks": ["DFT, for one domain at 0 K, from structures that the learned potential PET-MAD proposed. Each functional has its own relaxations. Against measurements, the coupling of stress-free cells in r²SCAN+rVV10 had errors of −4 to +94% (7 values) in AlN and its alloys."], "members": [{"member": "Hf", "r²SCAN+rVV10": 16.3, "r²SCAN": 15.0, "PBEsol": 18.6, "LDA": 19.3, "HSE06": 17.0}, {"member": "Zr", "r²SCAN+rVV10": 14.5, "r²SCAN": 13.8, "PBEsol": 16.6, "LDA": 16.7, "HSE06": 15.4}, {"member": "Si", "r²SCAN+rVV10": 6.9, "r²SCAN": 6.4, "PBEsol": 7.9, "LDA": 8.3, "HSE06": 7.2}, {"member": "Ge", "r²SCAN+rVV10": 6.5, "r²SCAN": 6.1, "PBEsol": 7.3, "LDA": 7.8, "HSE06": 6.8}], "agreement": {"margin": 0.15, "all methods": {"on_each_member's_sign": {"agree": 4, "disagree": 0}, "on_each_pair's_order": {"agree": 6, "disagree": 0}}, "r²SCAN against r²SCAN+rVV10": {"on_each_member's_sign": {"agree": 4, "disagree": 0}, "on_each_pair's_order": {"agree": 6, "disagree": 0}, "mean_difference": -0.725, "mean_absolute_difference_as_percent_of_the_mean_size": 6.6, "mean_absolute_difference_in_changes_between_members_as_percent_of_their_mean_size": 7.8}, "PBEsol against r²SCAN+rVV10": {"on_each_member's_sign": {"agree": 4, "disagree": 0}, "on_each_pair's_order": {"agree": 6, "disagree": 0}, "mean_difference": 1.55, "mean_absolute_difference_as_percent_of_the_mean_size": 14.0, "mean_absolute_difference_in_changes_between_members_as_percent_of_their_mean_size": 15.1}, "LDA against r²SCAN+rVV10": {"on_each_member's_sign": {"agree": 4, "disagree": 0}, "on_each_pair's_order": {"agree": 6, "disagree": 0}, "mean_difference": 1.97, "mean_absolute_difference_as_percent_of_the_mean_size": 17.9, "mean_absolute_difference_in_changes_between_members_as_percent_of_their_mean_size": 15.9}, "HSE06 against r²SCAN+rVV10": {"on_each_member's_sign": {"agree": 4, "disagree": 0}, "on_each_pair's_order": {"agree": 6, "disagree": 0}, "mean_difference": 0.55, "mean_absolute_difference_as_percent_of_the_mean_size": 5.0, "mean_absolute_difference_in_changes_between_members_as_percent_of_their_mean_size": 5.9}}}, {"quantity": "the wurtzite phase's C33, in GPa", "methods_and_checks": ["DFT, for one domain at 0 K, from structures that the learned potential PET-MAD proposed. Each functional has its own relaxations. Against measurements, the stiffness of stress-free cells in r²SCAN+rVV10 had errors of −16 to +14% (19 values) in AlN and its alloys."], "members": [{"member": "Hf", "r²SCAN+rVV10": 263.0, "r²SCAN": 264.0, "PBEsol": 235.0, "LDA": 246.0, "HSE06": 257.0}, {"member": "Zr", "r²SCAN+rVV10": 270.0, "r²SCAN": 270.0, "PBEsol": 243.0, "LDA": 257.0, "HSE06": 264.0}, {"member": "Si", "r²SCAN+rVV10": 363.0, "r²SCAN": 362.0, "PBEsol": 331.0, "LDA": 346.0, "HSE06": 359.0}, {"member": "Ge", "r²SCAN+rVV10": 356.0, "r²SCAN": 355.0, "PBEsol": 325.0, "LDA": 341.0, "HSE06": 352.0}], "agreement": {"margin": 1.5, "all methods": {"on_each_member's_sign": {"agree": 4, "disagree": 0}, "on_each_pair's_order": {"agree": 6, "disagree": 0}}, "r²SCAN against r²SCAN+rVV10": {"on_each_member's_sign": {"agree": 4, "disagree": 0}, "on_each_pair's_order": {"agree": 6, "disagree": 0}, "mean_difference": -0.25, "mean_absolute_difference_as_percent_of_the_mean_size": 0.2, "mean_absolute_difference_in_changes_between_members_as_percent_of_their_mean_size": 1.8}, "PBEsol against r²SCAN+rVV10": {"on_each_member's_sign": {"agree": 4, "disagree": 0}, "on_each_pair's_order": {"agree": 6, "disagree": 0}, "mean_difference": -29.5, "mean_absolute_difference_as_percent_of_the_mean_size": 9.4, "mean_absolute_difference_in_changes_between_members_as_percent_of_their_mean_size": 4.7}, "LDA against r²SCAN+rVV10": {"on_each_member's_sign": {"agree": 4, "disagree": 0}, "on_each_pair's_order": {"agree": 6, "disagree": 0}, "mean_difference": -15.5, "mean_absolute_difference_as_percent_of_the_mean_size": 5.0, "mean_absolute_difference_in_changes_between_members_as_percent_of_their_mean_size": 3.6}, "HSE06 against r²SCAN+rVV10": {"on_each_member's_sign": {"agree": 4, "disagree": 0}, "on_each_pair's_order": {"agree": 6, "disagree": 0}, "mean_difference": -5.0, "mean_absolute_difference_as_percent_of_the_mean_size": 1.6, "mean_absolute_difference_in_changes_between_members_as_percent_of_their_mean_size": 2.1}}}]}